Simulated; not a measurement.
{"formula": "YCd4O(BO3)3", "space_group": "Cm", "property": "relaxed structure and ground state", "method": {"name": "vdW-DF3-opt2", "program": "VASP 6.6.1", "in_general": "The crystal is relaxed with density functional theory in VASP, a plane-wave PAW code, using vdW-DF3-opt2, a nonlocal van der Waals functional, with spin. DFT starts from a learned potential's guess (PET-MAD or PET-OMat) where that lies near the starting structure, and from the starting structure too where the guess goes far. A few collinear magnetic orders are tried wherever a moment survives, and the relaxation keeps the starting symmetry unless such an order lowers it. All this is at 0 K, for perfectly ordered crystals, without zero-point energy, spin–orbit coupling or a Hubbard U. VASP gives the energies, forces and stresses, and our own optimiser moves the atoms and the cell, with the stress corrected for the finite cutoff."}, "values": {"volume_Å3_per_atom": 11.94, "density_g_per_cm3": 5.65, "formation_energy_eV_per_atom": -2.175, "band_gap_eV": 2.06, "least_direct_gap_eV": 2.18, "magnetic_order": "none"}, "structure": {"cell": {"a": 7.932, "b": 15.747, "c": 3.492, "beta": 99.74}, "sites": [["Y", "2a", 0.0018, 0, -0.0087], ["Cd", "4b", 0.1409, 0.3882, 0.3357], ["Cd", "4b", 0.2612, 0.1841, 0.6282], ["B", "2a", 0.3692, 0, 0.7056], ["B", "4b", 0.4517, 0.3038, 0.0858], ["O", "2a", 0.1951, 0, 0.5763], ["O", "2a", 0.8245, 0, 0.4211], ["O", "4b", 0.0878, 0.141, 0.0636], ["O", "4b", 0.2895, 0.3231, 0.8919], ["O", "4b", 0.4554, 0.0766, 0.7696], ["O", "4b", 0.4782, 0.233, 0.3186]], "relaxed_in": "vdW-DF3-opt2", "starting_structure": "a measured one from the Crystallography Open Database", "before_relaxation": {"space_group": "Cm", "cell": {"a": 7.963, "b": 15.793, "c": 3.471, "beta": 100.09}, "sites": [["Y", "2a", 0, 0, 0], ["Cd", "4b", 0.1462, 0.388, 0.3361], ["Cd", "4b", 0.2625, 0.1785, 0.6401], ["B", "2a", 0.374, 0, 0.7052], ["B", "4b", 0.449, 0.302, 0.0752], ["O", "2a", 0.2026, 0, 0.5902], ["O", "2a", 0.8226, 0, 0.4242], ["O", "4b", 0.0844, 0.1422, 0.0782], ["O", "4b", 0.2881, 0.3209, 0.8862], ["O", "4b", 0.4615, 0.0763, 0.7642], ["O", "4b", 0.4723, 0.2302, 0.3012]]}}, "measured": ["Measured at an unlisted temperature: a = 7.963 Å, b = 15.793 Å, c = 3.471 Å and β = 100.09° (Zou et al., Journal of Materials Chemistry, 2012; COD 7208620). The relaxed volume is the same. In the measured cell, the relaxed fractional coordinates put every atom within 0.10 Å of its measured place."], "notes_on_the_results": {"notes": ["Relaxed YCd₄O(BO₃)₃: space group Cm, 18 atoms in the primitive cell, 11.94 Å³ per atom, 5.65 g/cm³", "Neighbours: Y has 6 O at 2.22 to 2.34 Å [YO₆ octahedron, angles 77 to 103°]. Cd1 has 6 O at 2.27 to 2.35 Å [CdO₆ octahedron, angles 79 to 103°]. Cd2 has 7 O (5 at 2.29 to 2.37 and 2 at 2.66 to 2.82 Å) [1 more O at 2.95 Å]. B1 and B2 have 3 O at 1.37 to 1.40 Å. O1 has 1 B at 1.38 Å and 2 Y at 2.28 and 2.34 Å. O2 has 2 Y at 2.22 and 2.23 Å and 2 Cd at 2.27 Å. O3 has 1 B at 1.40 Å, 2 Cd at 2.31 and 2.32 Å and 1 Y at 2.32 Å. O4 and O5 have 1 B at 1.38 to 1.39 Å and 3 Cd at 2.29 to 2.37 Å. O6 has 1 B at 1.37 Å and 4 Cd (2 at 2.30 to 2.31 and 2 at 2.66 to 2.82 Å). The shortest Cd–B distance is 2.75 Å, Cd–Cd 3.46 Å, Y–Y 3.49 Å and Y–Cd 3.73 Å.", "Formation energy: −2.175 eV per atom, from hcp Y (space group P6_3/mmc), hcp Cd (space group P6_3/mmc), α-rhombohedral B (space group R-3m) and O₂ molecules.", "Magnetism: no moments survive from a start with parallel spins.", "Band gap (vdW-DF3-opt2): 2.06 eV, indirect, from the zone-boundary point k = (0, 1, 0) to Γ. The least direct gap is 2.18 eV, at Γ. Here k is in the reciprocal axes of the conventional cell."]}, "run_times": {"this_calculation": ["VASP, vdW-DF3-opt2 single point, 2 runs (18 atoms): 93 s (105 k-points) and 2.6 min (24 k-points, spin-polarised, light settings) on 32 vCPUs.", "The learned potential PET-OMat, finite-difference Hessian to precondition DFT's relaxation (18 atoms): 10 s on 4 vCPUs (Intel Xeon).", "VASP, vdW-DF3-opt2 relaxation (18 atoms, 24 k-points, 9 steps): 8.4 min on 32 vCPUs (AMD EPYC).", "VASP, vdW-DF3-opt2 single point with band energies (18 atoms, 48 k-points, bands at 107 k-points): 3.7 min on 32 vCPUs (AMD EPYC).", "Together these used 8.7 vCPU-hours."]}}